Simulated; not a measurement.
{"formula": "CsZn2(BO3)Cl2", "space_group": "R32", "property": "Seebeck coefficient against doping and temperature", "of": {"carriers": "holes"}, "method": {"name": "Boltzmann equation at a constant relaxation time, on r²SCAN's bands with spin–orbit coupling", "program": "The DFT code and BoltzTraP2 26.3.1", "known_error": "In our only tests with gaps over 1 eV in r²SCAN, on three oxides and TiCoSb, whose gaps reach 2.2 eV, it fell short of all 14 measured coefficients, typically by a third. Our checks add no k-points between the lines that a note describes, so a value can occasionally be off by several times what they show, above all where many bands cross near an edge, as in a supercell."}, "notes": ["Each mass is that of one parabolic band with as many holes and the same conductivity or Seebeck coefficient.", "While one sign of carrier conducts, the coefficient depends on how the relaxation time changes with energy, and not on its length. The second set of values has scattering in proportion to the density of states, which in doped crystals missed measurements by more, nearly always falling short, and sometimes had the wrong sign.", "The highest power factor is sought among the dopings of 10¹⁷ to 10²¹ per cm³ that give the coefficient the carriers' own sign, and leave the Fermi level within 0.5 eV of the gap.", "Doping only moves the Fermi level in the static crystal's bands, which is crude at 10²¹ per cm³. Phonon drag and polarons are left out, and whether the crystal can be so doped or so heated isn't calculated.", "The remaining notes are on the crystal's structure and ground state.", "The gap in r²SCAN is typically 20 to 30% too narrow, by our tests."], "caution": "Some of these results are doubtful; see the notes after them.", "structure": {"cell": {"a": 4.992, "c": 28.923}, "sites": [["Cs", "3a", 0, 0, 0], ["Zn", "6c", 0, 0, 0.1905], ["B", "3b", 0, 0, 0.5], ["O", "9e", 0.2755, 0, 0.5], ["Cl", "6c", 0, 0, 0.2687]], "relaxed_in": "r²SCAN", "starting_structure": "a calculated one from the Open Quantum Materials Database"}, "values": {"net_doping_per_cm3": [1e+18, 1e+19, 1e+20, 1e+21], "seebeck_coefficient_microvolt_per_K": {"300 K": [668, 470, 272, 89], "600 K": [728, 530, 331, 135], "900 K": [755, 557, 358, 158]}, "seebeck_coefficient_with_scattering_by_density_of_states_microvolt_per_K": {"300 K": [652, 454, 255, 65], "600 K": [712, 513, 315, 124], "900 K": [745, 547, 348, 152]}, "seebeck_coefficient_by_axis_microvolt_per_K": {"a": {"300 K": [668, 470, 272, 88], "600 K": [728, 530, 331, 135], "900 K": [755, 556, 358, 157]}, "c": {"300 K": [722, 524, 329, 155], "600 K": [794, 595, 397, 194], "900 K": [909, 710, 513, 330]}}, "conductivity_over_relaxation_time_1e18_per_ohm_m_s": {"300 K": [0.013, 0.13, 1.2, 11], "600 K": [0.011, 0.11, 1.1, 9.5], "900 K": [0.009, 0.09, 0.89, 8.0]}, "conductivity_over_relaxation_time_by_axis_1e18_per_ohm_m_s": {"a": {"300 K": [0.019, 0.19, 1.9, 17], "600 K": [0.016, 0.16, 1.6, 14], "900 K": [0.013, 0.13, 1.3, 12]}, "c": {"300 K": [3.1e-05, 0.00032, 0.0032, 0.046], "600 K": [4.3e-05, 0.00044, 0.0044, 0.05], "900 K": [5.9e-05, 0.00059, 0.0059, 0.066]}}, "fermi_level_below_the_valence_band_top_eV": {"300 K": [-0.15, -0.09, -0.03, 0.07], "600 K": [-0.34, -0.22, -0.1, 0.05], "900 K": [-0.55, -0.37, -0.19, 0.02]}, "conductivity_mass_in_electron_masses": {"300 K": [2.2, 2.2, 2.3, 2.5], "600 K": [2.6, 2.6, 2.7, 3.0], "900 K": [3.1, 3.1, 3.2, 3.5]}, "seebeck_mass_in_electron_masses": {"300 K": [3.9, 3.9, 3.8, 3.1], "600 K": [3.1, 3.1, 3.0, 2.6], "900 K": [2.5, 2.5, 2.5, 2.2]}, "highest_power_factor_over_relaxation_time_1e10_W_per_m_K2_s": {"300 K": 12, "600 K": 19, "900 K": 21}, "doping_at_that_power_factor_per_cm3": {"300 K": 3e+20, "600 K": 6e+20, "900 K": 7e+20}, "seebeck_coefficient_at_that_power_factor_microvolt_per_K": {"300 K": 169, "600 K": 180, "900 K": 192}, "gap_of_these_bands_eV": 4.4}, "ground_state": {"method": "r²SCAN", "program": "dft", "energy_above_hull_meV_per_atom": 11, "magnetic_order": "none"}, "notes_on_the_results": {"notes": ["The bands have a gap of 4.40 eV, against a gap of 4.40 eV without spin–orbit coupling.", "Within 0.3 eV of their top, the valence bands have maxima at a point near k = (0.33, 0.33, 0.25) (2 valleys). Here k is in the reciprocal axes of the conventional cell. Valleys with a barrier of under 15 meV between them count as one. Where two bands cross, the interpolation can make the crossing look like a valley.", "The sums count the calculated bands' states within 1.2 eV of the band edges, with BoltzTraP2's limit on the Fermi function's argument (fd._FD_XMAX) set to 60. For the second set, our script finds the mean squared velocity at each energy in bins of 0.005 meV, on up to eight randomly shifted k-meshes.", "BoltzTraP2 interpolated the bands from 524 k-points that symmetry leaves distinct, and misses further points near the edges by about 1 meV. The crystal's lattice planes lie up to 9.6 Å apart, so each k-point near a band edge was put on a line of 16 across the zone, at right angles to those planes. As a check, the sums were repeated with lines of half as many, and with a Fourier series that is smoother from one line to the next, each time with other random shifts. That changes the given tables of Seebeck coefficients and conductivities by 2% or less, with a coefficient's size taken as at least 86 μV/K and at most 500.", "The values without an axis are for grains of all orientations side by side. It can conduct under 5% as well along c as it does at best, so the coefficient there is of little use."]}, "run_times": {"this_property": ["r²SCAN+SOC single point with band energies, 2 runs (9 atoms, 49 k-points): 14 s (bands at 32 k-points) and 33 s (bands at 105 k-points) on 16 vCPUs (Intel Xeon).", "r²SCAN+SOC single point with band energies (9 atoms, 49 k-points, bands at 3 k-points): 22 s on 4 vCPUs (Intel Xeon).", "r²SCAN+SOC single point with band energies, 2 runs (9 atoms, 49 k-points, bands at 215 k-points): 72 to 74 s each on 16 vCPUs (Intel Xeon).", "BoltzTraP2, band interpolation and Boltzmann transport, 3 runs (9 atoms, 18 bands): from 29 s (524 irreducible k-points) to 36 s (268 irreducible k-points) on 4 vCPUs (AMD EPYC), summing to 99 s.", "BoltzTraP2, band interpolation and search for valleys (9 atoms, 18 bands, 100 irreducible k-points): 2 s on 4 vCPUs (AMD EPYC).", "Together these used 60 vCPU-minutes."]}}